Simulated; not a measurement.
{"formula": "K2Ca2BiSb", "space_group": "P4mm", "property": "spin–orbit splittings at the band edges", "method": {"name": "r²SCAN with spin–orbit coupling", "program": "dft", "known_error": "In our tests on 11 semiconductors with no atom heavier than tellurium, r²SCAN's split-off energies were typically 5% under the measured ones (in Carrier and Wei, arXiv:cond-mat/0403409), while its gaps are usually too narrow, and its spin splittings have had only one test against measurement (Sakano et al., arXiv:1205.3005)."}, "notes": ["The bands, and so the gap, were made self-consistent with spin–orbit coupling, with no atom moved.", "The remaining notes are on the crystal's structure and ground state.", "Without spin–orbit coupling, the gap in r²SCAN+rVV10 of a compound of Pb, Bi or Po can be far wider than the real one, as it is in PbTe and Bi₂Te₃.", "With spin–orbit coupling a gap in r²SCAN+rVV10 is usually too narrow, so it needn't be nearer the real one than the gap without."], "structure": {"cell": {"a": 5.323, "c": 8.295}, "sites": [["K", "1a", 0, 0, 0], ["K", "1b", 0.5, 0.5, 0.2683], ["Ca", "2c", 0.5, 0, 0.6391], ["Bi", "1a", 0, 0, 0.4261], ["Sb", "1b", 0.5, 0.5, 0.8418]], "relaxed_in": "r²SCAN+rVV10", "starting_structure": "a calculated one from the Open Quantum Materials Database"}, "values": {"r²SCAN_gap_without_the_coupling_eV": 1.81, "r²SCAN_gap_with_the_coupling_eV": 1.49, "valence_top_at": "Z", "conduction_bottom_at": "Γ", "valence_spin_splitting_meV": 0, "valence_spin_splitting_coefficient_α_eV_Å": "under 0.05", "conduction_spin_splitting_meV": 0, "conduction_spin_splitting_coefficient_α_eV_Å": 0.05}, "ground_state": {"method": "r²SCAN+rVV10", "program": "dft", "energy_above_hull_meV_per_atom": 11, "magnetic_order": "none"}, "notes_on_the_results": {"notes": ["Without the coupling, neither edge is a threefold level that lies clear of the other bands, so no split-off energy is given.", "Spins at the valence edge: the band's two branches lie within 1 meV of each other. Near Z they have no splitting that is linear in k, or one with a coefficient under 0.05 eV Å. The fit gives about 0.007, which is too small to be resolved here.", "Spins at the conduction edge: the band's two branches lie within 1 meV of each other. Near Γ they part by 2αk, with a linear coefficient α of 0.05 eV Å across [0 0 1] and next to nothing along it. The spins circle round the point at right angles to k, in Rashba's pattern. Their component along any one axis makes up at most 50% of their squared length, with each direction of k weighted by its splitting squared. Rashba's pattern makes up 100% of the spins' squared length, with the same weights."]}, "run_times": {"this_property": ["r²SCAN single point, 2 runs (6 atoms): 6 s (36 k-points) and 9 s (150 k-points) on 4 vCPUs (AMD EPYC).", "r²SCAN single point with band energies, 2 runs (6 atoms, 36 k-points): 7 s (bands at 10 k-points) and 12 s (bands at 46 k-points) on 4 vCPUs (AMD EPYC).", "r²SCAN+SOC single point with band energies (6 atoms, 36 k-points, with a search for the band edges over many further k-points): 29 s on 16 vCPUs (Intel Xeon).", "Together these used 10 vCPU-minutes."]}}